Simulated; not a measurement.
{"formula": "LiHo3Ge2O8F2", "space_group": "C2/c", "property": "point defect", "of": {"defect": "Mg on Li's site"}, "method": {"name": "r²SCAN supercell at one k-point, searched from several starting structures in PBEsol, corrected for its size, and set against HSE06's band edges", "program": "VASP 6.6.1, with our DFT code for the band edges and the permittivity, and pydefect 0.10.1 for the correction"}, "notes": ["Charges from +1 to −1 were calculated, in a supercell of 96 atoms whose images lie 11.6 Å apart. There, at one mean-value k-point, away from Γ, VASP relaxed ten defect structures with PBEsol, and then, with r²SCAN, the best at each charge that the defect held. A relaxation stops, often at its first step in the second functional, once it is predicted to gain under 4 meV more in the first or 8 meV in the second, and that gain is counted. One that runs out of steps may have up to 50 meV left. The size correction (after Kumagai and Oba) uses a static permittivity of 11.4 to 16.5 by axis.", "Aligned by the mean electrostatic potential, HSE06's valence-band top lies 0.78 eV below r²SCAN's, and its conduction-band bottom 0.32 eV above r²SCAN's, whose gap is 5.08 eV with the supercell's settings. The 4f electrons of Ho are held in the core, so any band edge, level or trapping that they would bring is left out. Unless it is said below, a deep level stays put while those edges move, so its depth changes by that edge's shift.", "The remaining notes are on the crystal's structure and ground state.", "Ho is calculated as trivalent, with its 4f electrons held in the core, so their moment and levels are left out. Its PAW file is pslibrary's, regenerated with an added f projector that was set by agreement with VASP.", "The gap in r²SCAN is usually too narrow, but the 4f levels that are left out, above all Pr's and Tb's, can really lie inside a wide gap, and make the real one narrower still."], "caution": "Some of these results are doubtful; see the notes after them.", "structure": {"cell": {"a": 17.533, "b": 5.04, "c": 11.574, "beta": 130.71}, "sites": [["Li", "4c", 0.25, 0.25, 0], ["Ho", "4e", 0, 0.7104, 0.25], ["Ho", "8f", 0.1212, 0.2939, 0.1496], ["Ge", "8f", 0.1455, 0.2645, 0.4901], ["O", "8f", 0.0329, 0.4229, 0.4283], ["O", "8f", 0.1321, 0.0796, 0.9756], ["O", "8f", 0.1556, 0.4313, 0.3665], ["O", "8f", 0.2285, 0.4055, 0.6712], ["F", "8f", 0.0701, 0.0929, 0.6676]], "relaxed_in": "r²SCAN", "starting_structure": "a measured one from the Crystallography Open Database"}, "values": {"host_band_gap_eV": 6.18, "stable_charges": null, "transition_levels": [{"charges": "+1/0", "above_valence_band_eV": null, "below_conduction_band_eV": null}, {"charges": "0/-1", "above_valence_band_eV": null, "below_conduction_band_eV": null}], "formation_energy_with_fermi_level_at_valence_band_top_eV": {"+1": -3.37, "0": null, "-1": 6.46}, "formation_energy_with_fermi_level_in_mid_gap_eV": -0.28, "growth_for_these_energies": {"favours_the_defect": "most", "chemical_potentials_from_elements_at_0_K_eV": {"Mg": -3.17, "Li": -2.14}, "in_equilibrium_with": ["the phases into which the crystal would decompose, in its place", "elemental Ge", "solid LiF from the Materials Project", "solid HoOF from the Materials Project", "solid Ho₂Ge₂O₇ from the Materials Project", "solid Ho₃O₂F₅ (structure by analogy)", "solid Mg₂GeO₄ from the Materials Project"]}, "unpaired_electrons": {"+1": 0, "0": 1, "-1": 0}}, "ground_state": {"method": "r²SCAN", "program": "our DFT code", "energy_above_hull_meV_per_atom": 7, "magnetic_order_without_4f_moments": "none"}, "notes_on_the_results": {"notes": ["At a charge of +1, it has 5 O at 2.05 to 2.17 Å and 1 F at 2.40 Å, where Li had 4 O at 2.09 Å, and lies 0.5 Å off the site. At a charge of −1, it has 5 O at 1.98 to 2.14 Å, where Li had 4 O at 2.09 Å, and lies 0.5 Å off the site. At a charge of 0 the defect has the localised electron. 34% of its orbital is on one Ge, with 40% in all on two O nearby. The Ge's 4 bonds to O, of 1.74 to 1.79 Å, lengthen by between 0.07 and 0.20 Å. The Ge moves 0.23 Å relative to those neighbours.", "These energies put the crystal 7 meV per atom above its competing phases of other formulas, which is within the functional's error, so it is taken as level with them, which narrows the chemical potentials' range or fixes them.", "The following capture's numbers are only for information, and aren't settled, since the energy of one of its two charges isn't. At a charge of 0 the defect can capture a hole from the valence-band top, which frees 4.82 eV. The atoms then move, by 4.3 amu^½ Å in mass-weighted distance, and give 2.17 eV to phonons, so the emission peaks at 2.65 eV. Of that relaxation, 0.40 eV is the correction for the cell's size, mostly for the ions' polarisation beyond it. The motion and its forces are only those within the cell. By the forces that set off that motion, the phonons' mean energy is 56 meV, and so the Huang–Rhys factor is 39. That makes the band 0.82 eV wide at half its height in the cold, and 0.92 eV at 300 K. The two states' parabolas cross 0.81 eV up, which is the classical barrier to capture without light. Any error in HSE06's gap passes into these energies.", "At a charge of 0 the electron is loosely trapped. In our tests such ones came out up to 1.1 eV deeper than in HSE06, so that charge's energy and levels aren't settled.", "These numbers aren't settled, and are only for information. The charges that came out stable are +1, 0 and −1. With the Fermi level at the valence-band top, the formation energy came out at 1.45 eV at a charge of 0. A localised carrier's energy is from an orbital of the distorted cell without it, and moves with its band edge from r²SCAN to HSE06. Counted from the valence-band top, the runs put the level (+1/0) at 4.82 eV and the level (0/−1) at 5.01 eV.", "F₂ and O₂ are taken as no richer than at 1000 K and 1 bar, and all else is at 0 K. With the Fermi level less than 3.37 eV above the valence-band top its energy is below zero, so it would form until it had pushed the Fermi level back.", "Only the nearest neighbours are listed, so longer bonds may be left out. HSE06 often makes so wide a gap too narrow, by a few tenths of an eV or, in the widest, by over 2 eV, so levels may lie further from one edge or both than is given, and one just inside the true gap may be missed. The edges' error also passes into the formation energies of charged states, and of those with a shallow or localised carrier."], "on_the_method": {"known_error": "Twenty donors' levels were 0.15 eV from measured ones on average, but the seven deeper than 0.1 eV were 0.4 off and the worst 1.4; formation energies were 0.5 eV off for Schottky and Frenkel pairs, nearly all in halides, and a like calculation of neutral oxygen vacancies was 0.8 eV off."}}, "run_times": {"this_property": ["Our DFT code, r²SCAN single point (32 atoms, 24 k-points): 35 s on 4 vCPUs (Intel Xeon).", "Our DFT code, HSE06 single point (32 atoms, 24 k-points): 2.0 min on 16 vCPUs (AMD EPYC).", "Our DFT code, r²SCAN single point with band energies (32 atoms, 72 k-points, bands at 4 k-points): 17 s on 16 vCPUs (Intel Xeon).", "Our DFT code, r²SCAN DFPT Γ-point phonons, permittivity and Born charges with their ground state (32 atoms, 24 k-points, 24-point k-mesh for the field's response in a reduced basis): 26 min on 16 vCPUs (Intel Xeon).", "pydefect, finite-size charge corrections, 20 runs: 2 to 3 s each on 4 vCPUs, summing to 48 s.", "Its runs, timed or not, include those on the perfect crystal, and any on an element, but not those behind its hull of competing phases."]}}